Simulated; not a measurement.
{"formula": "MgMnFeO4", "space_group": "P4_122", "property": "relaxed structure and formation energy", "method": {"name": "r²SCAN+U (U = 1.7 eV on Mn and 2.5 eV on Fe)", "program": "dft", "known_error": "On oxides and halides with a U in our tests, it missed measured formation enthalpies by 0.03 eV per atom and volumes by 1% on average. Its competing phases and elements may have used any of our builds. Put on one zero, their energies agreed within 0.13 meV per atom in nine of ten, but about one magnetic run in fifty ended in another state."}, "notes": ["A learned potential took the relaxation's first steps, and DFT finished it. No distortion of lower symmetry was looked for, except any that an order of spins or orbitals brings, so the crystal may be unstable against one.", "The hull is built from a list of measured and predicted phases of these elements, in the same method. Most of those were relaxed by a learned potential and then loosely by DFT, which in a few left the potential's cell as it was.", "The energies of the metals with a U, and of O₂, F₂ and Cl₂, each have a shift that is fitted to measured formation enthalpies.", "A label such as O1 counts that element's sites, in the structure's order.", "The formation energy is relative to hcp Mg, Mn's fitted energy, Fe's fitted energy and O₂'s fitted energy.", "Our list of phases has no other structure of this formula, so none was compared.", "In our tests on oxides, the gap in r²SCAN with a U missed measured ones by 0.5 eV on average, and was about as often too wide as too narrow.", "r²SCAN+U can choose the wrong magnetic order, or give one to a crystal that really has none."], "caution": "Some of these results are doubtful; see the notes after them.", "values": {"formation_energy_eV_per_atom": -2.217, "energy_above_hull_meV_per_atom": 6, "band_gap_eV": 0.92, "gap_is_direct": true, "least_direct_gap_eV": 0.92, "density_g_per_cm3": 4.49, "volume_Å3_per_atom": 10.51, "magnetic_order": "ferrimagnetic", "kind_of_order_is_decided_in_this_method": true, "net_moment_μB_per_formula_unit": 1.0, "dimensions_of_bonding": 3, "is_polar": false, "nearest_neighbours_Å": {"Fe–O": 1.89, "Mn–O": 1.93, "Mg–O": 2.03}, "neighbours": {"Mg": "6 O (2 at 2.03, 2 at 2.04 and 2 at 2.15 Å) [MgO₆ octahedron, angles 84 to 96°]", "Mn": "6 O (2 at 1.93, 2 at 1.95 and 2 at 2.16 Å) [MnO₆ octahedron, uneven bonds, angles 85 to 95°]", "Fe": "4 O (2 at 1.89 and 2 at 1.93 Å) [FeO₄ tetrahedron]", "O1": "1 Fe at 1.93 Å, 1 Mn at 1.93 Å and 2 Mg at 2.03 and 2.15 Å", "O2": "1 Fe at 1.89 Å, 2 Mn at 1.95 and 2.16 Å and 1 Mg at 2.04 Å"}, "shortest_distances_of_other_pairs_Å": {"Mg–Mn": 2.9, "Mg–Mg": 2.98, "Mn–Mn": 3.03, "Mn–Fe": 3.41, "Mg–Fe": 3.42, "Fe–Fe": 3.58}, "lowest_mixture_of_other_formulas": [{"formula": "MgFe2O4", "space_group": "P4_122", "share_of_atoms": 0.5, "formation_energy_eV_per_atom": -2.111, "structure_is_from": "the Materials Project"}, {"formula": "MgMn2O4", "space_group": "I4_1/amd", "share_of_atoms": 0.5, "formation_energy_eV_per_atom": -2.335, "structure_is_from": "the Materials Project"}], "energy_above_that_mixture_meV_per_atom": 6}, "structure": {"cell": {"a": 5.807, "c": 8.731}, "sites": [["Mg", "4a", 0, 0.2469, 0], ["Mn", "4b", 0.5, 0.2445, 0], ["Fe", "4c", 0.256, 0.256, 0.375], ["O", "8d", 0.013, 0.2607, 0.7546], ["O", "8d", 0.2614, 0.4807, 0.9971]], "relaxed_in": "r²SCAN+U (U = 1.7 eV on Mn and 2.5 eV on Fe)", "before_relaxation": {"source": "a calculated one from the Open Quantum Materials Database", "space_group": "P4_122", "cell": {"a": 5.931, "c": 8.254}, "sites": [["Mg", "4a", 0, 0.254, 0], ["Mn", "4b", 0.5, 0.2542, 0], ["Fe", "4c", 0.2407, 0.2407, 0.375], ["O", "8d", 0.034, 0.2654, 0.7522], ["O", "8d", 0.2636, 0.4822, 0.984]]}}, "notes_on_the_results": {"notes": ["Through its 6 O, Mg shares edges with 2 Mg and 4 Mn, and corners with 6 Fe. Through its 6 O, Mn shares edges with 4 Mg and 2 Mn, and corners with 6 Fe. Through its 4 O, Fe shares corners with 6 Mg and 6 Mn.", "Occupations of the d shells' natural orbitals, out of 1 for each spin, with U = 2.5 eV on Fe and 1.7 eV on Mn: Mn, majority 0.99 × 3, 0.96, 0.45 and minority 0.26, 0.17, 0.09, 0.07 × 2; Fe, majority 1.00 × 2, 0.99 × 3 and minority 0.24, 0.20, 0.19, 0.14, 0.10.", "The electrons with a U may settle in several states, and this is the lowest that a search found in this cell.", "The band gap is direct, at M. Both edges of the gap belong to the minority spin. The valence bands are as high at a point near k = (0.5, 0.5, 0.27), to within 0.01 eV. Here k is in the reciprocal axes of the conventional cell."]}, "run_times": {"relaxation_and_ground_state": ["The learned potential PET-OMat, first guess at the structure, which DFT may not use (28 atoms): 32 s on 4 vCPUs (AMD EPYC).", "r²SCAN+U single point, 8 runs (28 atoms): from 36 s (64 k-points, light settings) to 70 s (64 k-points, spin-polarised, light settings) on 4 vCPUs (Intel Xeon), summing to 7.5 min.", "r²SCAN+U single point, 42 runs (spin-polarised): from 15 s (28 atoms, 96 k-points, light settings) to 84 s (28 atoms, 64 k-points, light settings) on 16 vCPUs, summing to 22 min.", "r²SCAN+U search for the lowest filling of the orbitals, 2 runs (28 atoms, 8 k-points, spin-polarised, light settings): 40 s to 9.3 min each on 4 vCPUs (Intel Xeon).", "r²SCAN+U relaxation, 4 runs (spin-polarised): from 27 s (28 atoms, 64 k-points, 7 steps) to 2.2 min (56 atoms, 36 k-points, 7 steps) on 16 vCPUs, summing to 3.8 min.", "r²SCAN+U single point with band energies, 3 runs (28 atoms, 150 k-points, spin-polarised): from 18 s (bands at 10 k-points) to 29 s (bands at 64 k-points) on 16 vCPUs (AMD EPYC), summing to 68 s.", "Together these used 8.4 vCPU-hours."]}}